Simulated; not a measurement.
{"formula": "Ni2P2O7", "space_group": "P2_1/c", "property": "lattice thermal conductivity", "of": {"temperature_K": 300}, "method": {"name": "the phonons' Boltzmann equation with three-phonon, four-phonon and isotope scattering but none by spins, and wave-like tunnelling between branches, on forces from r²SCAN+U", "program": "The DFT code, phono3py 4.13 and FourPhonon 1.3, with our own scripts for the force constants", "known_error": "In our test of r²SCAN near 300 K on 44 crystals that are bonded in three dimensions, it lay typically 13% above single crystals' measured values and 50% above polycrystals', and one in ten was off by a factor of 2. None of those was a metal or a magnet, or held hydrogen."}, "notes": ["The crystal is taken as perfectly ordered, and any mixing of its elements on one kind of site, as in a solid solution, would usually lower the conductivity, and greatly if their masses differ widely.", "The conductivity is a mean over directions, for the perfect lattice as it is at 0 K, whether or not that survives to this temperature.", "The force constants were fitted to the forces in 70 randomly displaced supercells, with Born charges found by perturbation theory with PBEsol+U, on the crystal as relaxed in that, with a U of 6.2 eV on Ni.", "The strongest bonds set the cubic forces' share, which says little of a loosely held atom.", "The carriers' medians are weighted by the heat that each mode carries, and that of the free path needn't be the product of the other two. These medians follow whichever modes still carry the heat, so more scattering can raise them.", "Branches are counted from the lowest at each wavevector.", "The phonons' mesh has 125 wavevectors, and a listed mode's share of the heat is that of all its equivalent wavevectors together. The modes nearest Γ also stand for the longer waves that the mesh misses, so their shares, and those of the lowest frequencies, depend on the mesh.", "Tunnelling between branches is in the conductivity, and is left out of the shares of the heat and of the medians.", "An element's sites are numbered in the order in which the structure lists them.", "The heat capacity and the diffusivity too are the vibrations' alone.", "Wavevectors q are in the reciprocal axes of the conventional cell.", "The remaining notes are on the crystal's structure and ground state.", "In our tests on oxides of divalent Mn or Ni, the gap in r²SCAN with a U was mostly too narrow, by up to 1.8 eV.", "r²SCAN+U can choose the wrong magnetic order, or give one to a crystal that really has none."], "caution": "The crystal's structure or ground state is in some doubt; see the notes after the results.", "structure": {"cell": {"a": 6.947, "b": 8.281, "c": 8.991, "beta": 113.72}, "sites": [["Ni", "4e", 0.1937, 0.0589, 0.322], ["Ni", "4e", 0.2696, 0.0744, 0.8911], ["P", "4e", 0.0297, 0.7251, 0.9659], ["P", "4e", 0.4395, 0.7294, 0.2563], ["O", "4e", 0.0243, 0.0883, 0.6581], ["O", "4e", 0.0523, 0.6116, 0.396], ["O", "4e", 0.1217, 0.2357, 0.4495], ["O", "4e", 0.2499, 0.6666, 0.0956], ["O", "4e", 0.3784, 0.2383, 0.2981], ["O", "4e", 0.3824, 0.6122, 0.8073], ["O", "4e", 0.4766, 0.5942, 0.3802]], "relaxed_in": "r²SCAN+U (U = 2.4 eV on Ni)", "starting_structure": "a calculated one from the Materials Project"}, "values": {"conductivity_W_per_m_K": 5.3, "conductivity_by_axis_W_per_m_K": {"a": 6.3, "b": 4.8, "c": 5.9}, "principal_conductivities_W_per_m_K": [4.3, 4.8, 6.9], "isotopically_pure_conductivity_W_per_m_K": 5.3, "conductivity_in_100_nm_grains_W_per_m_K": 3.5, "conductivity_by_axis_within_one_100_nm_grain_W_per_m_K": {"a": 4.1, "b": 3.3, "c": 3.7}, "frequency_below_which_heat_is_carried_in_100_nm_grains_cm-1": {"50%": 79, "90%": 194}, "percent_of_heat_by_the_lowest_three_branches_in_100_nm_grains": 60, "lattice_thermal_diffusivity_mm2_per_s": 2.1, "isochoric_heat_capacity_MJ_per_m3_K": 2.51, "heat_carriers": {"median_free_path_nm": 42, "median_speed_km_per_s": 3.5, "median_lifetime_ps": 9.6, "percent_of_heat_capacity_that_carries_half_the_heat": 0.54}, "frequency_below_which_heat_is_carried_cm-1": {"50%": 64, "90%": 158}, "percent_of_heat_by_frequency_cm-1": {"0 to 50": 28, "50 to 75": 31, "75 to 100": 17, "100 to 125": 8, "125 to 150": 4, "150 to 175": 3, "175 to 200": 2, "200 to 225": 2, "over 225": 4}, "percent_of_heat_by_branch": {"1": 35, "2": 27, "3": 11, "4": 4, "5": 2, "6": 2, "7 to 132": 19}, "modes_that_carry_the_most_heat": [{"branch": 1, "at": "q = (1/5, 0, −1/5)", "equivalent_wavevectors": 2, "frequency_cm-1": 37, "speed_km_per_s": 3.5, "lifetime_ps": 85, "percent_of_heat": 6.2}, {"branch": 2, "at": "q = (1/5, 1/5, −1/5)", "equivalent_wavevectors": 4, "frequency_cm-1": 52, "speed_km_per_s": 4.0, "lifetime_ps": 38, "percent_of_heat": 5.8}, {"branch": 1, "at": "q = (1/5, 1/5, 0)", "equivalent_wavevectors": 4, "frequency_cm-1": 51, "speed_km_per_s": 3.7, "lifetime_ps": 34, "percent_of_heat": 4.3}, {"branch": 2, "at": "q = (0, 0, 1/5)", "equivalent_wavevectors": 2, "frequency_cm-1": 33, "speed_km_per_s": 4.2, "lifetime_ps": 40, "percent_of_heat": 3.4}, {"branch": 1, "at": "q = (1/5, 1/5, −1/5)", "equivalent_wavevectors": 4, "frequency_cm-1": 45, "speed_km_per_s": 3.3, "lifetime_ps": 33, "percent_of_heat": 3.3}, {"branch": 1, "at": "q = (0, 1/5, 0)", "equivalent_wavevectors": 2, "frequency_cm-1": 28, "speed_km_per_s": 3.4, "lifetime_ps": 52, "percent_of_heat": 2.9}, {"branch": 1, "at": "q = (0, 1/5, 1/5)", "equivalent_wavevectors": 4, "frequency_cm-1": 42, "speed_km_per_s": 4.0, "lifetime_ps": 19, "percent_of_heat": 2.7}, {"branch": 1, "at": "q = (0, 0, 1/5)", "equivalent_wavevectors": 2, "frequency_cm-1": 33, "speed_km_per_s": 4.2, "lifetime_ps": 30, "percent_of_heat": 2.6}], "heat_capacity_weighted_anharmonic_linewidth_percent_of_frequency": 1.6, "cubic_forces_at_classical_thermal_displacements_percent_of_harmonic": 13, "four_phonon_percent_of_heat_carrying_phonons_scattering": 9, "tunnelling_percent_of_conductivity": 10}, "ground_state": {"method": "r²SCAN+U", "program": "dft", "energy_above_hull_meV_per_atom": 0, "magnetic_order": "ferrimagnetic", "kind_of_order_is_decided_in_this_method": false}, "notes_on_the_results": {"notes": ["The direction of the lowest principal value lies 28° from the normal to a and b.", "The forces are those of the ferrimagnetic state that was calculated, at 0 K. Its spins then have less symmetry than the crystal, so the fit averages the force constants over their domains, and misses the harmonic forces by 0.4%. Heat that the spins carry is left out, and so is their scattering of phonons. That scattering would lower the lattice's part, above all where the spins are disordered. In our test at 300 K, MnF₂, MnO and MnTe, and NiO and Fe₂O₃ with a U, came out at 0.7 to 1.4 times their measured conductivities, but Cr₂O₃ at 3.4 times.", "The conductivity would be 10% higher without four-phonon scattering, and unchanged in the relaxation-time approximation.", "Our own correction for the longest sound waves, which phono3py's mesh samples poorly, gives 18% of the conductivity.", "The grains' walls are taken to scatter every phonon. The conductivity in grains includes 0.52 W/(m K) of tunnelling, which was calculated again with the walls' scattering added to the modes' widths. The values by axis within one grain include tunnelling.", "Tunnelling isn't calculated again for the mean values without four-phonon scattering and with one isotope of each element, but is held at 0.53 W/(m K).", "By the fitted force constants, the lowest optical mode at Γ is 77 cm⁻¹, with 53% of its kinetic energy on O (25% on O6 and 16% on O4), 30% on Ni (16% on Ni1 and 13% on Ni2) and 17% on P (14% on P2); and the lowest mode of the waves that double the cell, at q = (0, 1/2, 0), is 65 cm⁻¹, with 43% of its kinetic energy on O (12% on O6), 35% on Ni (19% on Ni2 and 16% on Ni1) and 22% on P (13% on P2). A mode can be low because its atoms are heavy, so these shares needn't show which atom is held most loosely.", "A separate calculation of its harmonic spectrum, by frozen waves, found no imaginary mode at its own wavevectors.", "The remaining notes are on the crystal's structure and ground state.", "The magnetic order is undecided, since the lowest states are too close to rank with confidence."]}, "run_times": {"this_property": ["Drawing of randomly displaced supercells: 8 s on 4 vCPUs (AMD EPYC).", "r²SCAN+U single point, 74 runs (spin-polarised): from 24 s (132 atoms, 2 k-points) to 4.1 min (220 atoms, 4 k-points) on 16 vCPUs, summing to 99 min.", "PBEsol+U single point, 2 runs (44 atoms, spin-polarised): 30 s (24 k-points) and 89 s (90 k-points) on 16 vCPUs (AMD EPYC).", "PBEsol+U relaxation (44 atoms, 24 k-points, spin-polarised, 6 steps): 55 s on 16 vCPUs (AMD EPYC).", "PBEsol+U single point with band energies, 3 runs (44 atoms, 90 k-points, spin-polarised): from 82 s (bands at 30 k-points) to 3.7 min (bands at 108 k-points) on 16 vCPUs (AMD EPYC), summing to 7.8 min.", "PBEsol+U DFPT permittivity and Born charges with their ground state (44 atoms, 24 k-points, further k-points of its own for the field's response, spin-polarised): 3.1 min on 16 vCPUs (AMD EPYC).", "phono3py and FourPhonon, phonon Boltzmann transport with three-phonon scattering and randomly sampled four-phonon processes, after a fit of force constants to given forces (44 atoms, 125 three-phonon q-points): 20 min on 16 vCPUs (AMD EPYC).", "Together these used 35 vCPU-hours."]}}